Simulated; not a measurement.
{"formula": "Mn3Fe", "space_group": "P4/mmm", "property": "magnetic ground state among collinear orders", "method": {"name": "r²SCAN", "program": "dft", "known_error": "On metals of V to Ni other than oxides and halides in our tests, it told rightly whether a magnet has a net moment or is an antiferromagnet in 82 of 96, made strong magnets' net moments 14% too large on average, and gave moments to 13 of 22 that have no magnetic order. Its competing phases and elements may have used any of our builds. Put on one zero, their energies agreed within 0.13 meV per atom in nine of ten, but about one magnetic run in fifty ended in another state."}, "notes": ["The moments are spins alone, and a site's is that within a sphere whose radius is about 0.4 of its atom's shortest bond.", "A label such as Mn1 counts that element's sites, in the structure's order.", "Moments that are too large can reverse the polarisation's sign, as they do in iron.", "r²SCAN puts the magnetic metals Cr, Fe and Co too low in energy beside many of their compounds, so one that has been made can seem unstable, most of all where that element is among its competing phases.", "In our tests r²SCAN made most magnetic metals' net moments too large, a few by over half. A weak moment can be several times too large, and even a large one may not be real.", "r²SCAN's large moments on Mn made several metals' volumes over 5% too large in our tests."], "caution": "Some of these results are doubtful; see the notes after them.", "values": {"magnetic_order": "ferrimagnetic", "kind_of_order_is_decided_in_this_method": true, "net_moment_μB_per_formula_unit": 6.16, "magnetisation_T": 1.31, "site_moments_μB": {"Mn1": -3.71, "Mn2": 3.46, "Fe": 3.03}, "spin_polarisation_at_fermi_level_percent": -24, "list_of_orders": [{"order": "the ground state's order (spins opposed in none of the Fe–Mn2 pairs at 2.63 Å, all of the Mn1–Mn2 pairs at 2.69 Å and none of the Mn1–Mn1 pairs at 2.74 Å)", "energy_meV_per_magnetic_atom": 0}, {"order": "spins opposed in half of the Fe–Mn2 pairs at 2.63 Å, half of the Mn1–Mn2 pairs at 2.69 Å and none of the Mn1–Mn1 pairs at 2.74 Å", "energy_meV_per_magnetic_atom": 56}, {"order": "spins opposed in half of the Fe–Mn2 pairs at 2.63 Å, half of the Mn1–Mn2 pairs at 2.69 Å and all of the Mn1–Mn1 pairs at 2.74 Å", "energy_meV_per_magnetic_atom": 65}, {"order": "spins opposed in all of the Fe–Mn2 pairs at 2.63 Å, all of the Mn1–Mn2 pairs at 2.69 Å and none of the Mn1–Mn1 pairs at 2.74 Å", "energy_meV_per_magnetic_atom": 116}, {"order": "Fe opposed to Mn (spins opposed in all of the Fe–Mn2 pairs at 2.63 Å, none of the Mn1–Mn2 pairs at 2.69 Å and none of the Mn1–Mn1 pairs at 2.74 Å)", "energy_meV_per_magnetic_atom": 228}]}, "structure": {"cell": {"a": 2.74, "c": 7.288}, "sites": [["Mn", "1a", 0, 0, 0], ["Mn", "2h", 0.5, 0.5, 0.2555], ["Fe", "1b", 0, 0, 0.5]], "relaxed_in": "r²SCAN", "starting_structure": "a calculated one from the Alexandria database"}, "ground_state": {"method": "r²SCAN", "program": "dft", "energy_above_hull_meV_per_atom": 49}, "notes_on_the_results": {"notes": ["By their coarse meshes of k-points, the list's energies can be several meV off.", "The polarisation is averaged over about 0.1 eV, and is negative since it favours the minority spin.", "Spins are parallel out to 2.63 Å, and opposed in all of the Mn1–Mn2 pairs at 2.69 Å and in none of the Fe–Fe pairs at 2.74 Å.", "This is the lowest state found from 23 collinear starts. The list's distances and energies, per Mn or Fe atom, are from rougher runs with fewer k-points, on the structure relaxed from parallel spins. Some spins of a parallel start turned over by themselves, so there is no relaxed parallel state to compare with. The list leaves out further states, from +71 up."]}}